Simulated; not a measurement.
{"material": "Y(0001) on MoB(112) (α-MoB structure)", "family": "metal films on borides", "design": {"metal": "Y(0001)", "substrate": "MoB(112)"}, "interface": "Y(0001) on MoB(112) (α-MoB structure)", "metal_structure": "hcp", "model": "A clean film on a clean face, at 0 K. It is strained to a common cell with at least six of its atoms to a layer, and never to a smaller one or a multiple of that, even where the two lattices match, so it usually meets the face at many different sites. The work of adhesion is the work to part them, or twice the metal's surface energy if that is less. The contact angle follows from it by the Young–Dupré equation.", "method": "r²SCAN+rVV10 with PAW at 450 eV, in the DFT code. The learned potential PET-MAD searched for the face's reconstruction and the film's placing, and DFT relaxed the lowest that it found, with the ceramic's lower half held and the film's outer layers rigid. There is no dipole correction. Each material's crystal and surface energy, and an insulator's band edges, were calculated once beforehand, and aren't among this design's timed runs.", "check_against_measurements": {"summary": "The work of adhesion was compared with published wetting, mostly read at second hand (Samsonov 1973, Passerone 2006 and 2007, and others). Nearly all is of liquid drops, whose works were divided by 0.78, the median ratio of the liquids' measured tensions to the calculated surface energies. On 18 pairs, changes were 1.21 J/m² off, against 1.36 for predicting none. All 18 were calculated to wet fully, though 13 were measured at over 90°, perhaps on oxidised faces. Each value is then twice the metal's surface energy, whatever the substrate. With one disputed pair, Cu on TiB₂, the method is no better than predicting no change. The height is unchecked. Those pairs are all on TiB₂, ZrB₂ and HfB₂, so the other borides are unchecked, as are films of Sb, Bi and compounds.", "properties": {"work of adhesion": {"bar": "missed, with an error in a change of 1.21 J/m² where at most 0.45 was allowed, and 55% of signs right where 80% were needed", "least_change_taken_as_resolved": "1.3 J/m²"}}}, "work_of_adhesion_J_per_m2": 2.42, "work_to_part_J_per_m2": 3.65, "work_to_part_before_sides_relax_J_per_m2": 3.98, "work_to_part_by_PET_MAD_J_per_m2": 3.21, "contact_angle_degrees": 0, "metal_surface_energy_J_per_m2": 1.21, "ceramic_surface_energy_mean_of_both_faces_J_per_m2": 3.06, "first_layer_above_highest_ceramic_atom_angstrom": 2.0, "first_layer_to_nearest_ceramic_atom": {"Y–B": {"least_angstrom": 2.46, "mean_angstrom": 2.66}, "Y–Mo": {"least_angstrom": 2.86, "mean_angstrom": 3.06}}, "in_the_top_angstrom_of_a_cell_of_the_bare_face": "4 B and 4 Mo", "area_angstrom2": 115.5, "film_principal_strains": [0.0155, -0.0234], "angle_as_laid_between_film_shortest_in_plane_bond_and_face_shortest_repeat_degrees": 14.0, "k_mesh": [3, 2, 1], "crystals": ["MoB is indexed in I41/amd, with a = 3.111 Å, c = 16.931 Å, as DFT relaxed it. It started from the Crystallography Open Database's entry 9008953, which PET-MAD relaxed first."], "structure_relaxed_by_PET_MAD": {"cell_angstrom": [[4.4, 8.747, 0.0], [-8.8, 8.747, 0.0], [0.0, 0.0, 29.063]], "elements": ["B", "B", "B", "B", "B", "B", "Mo", "Mo", "Mo", "Mo", "Mo", "Mo", "Mo", "Mo", "Mo", "Mo", "Mo", "Mo", "B", "B", "B", "B", "B", "B", "B", "B", "B", "B", "B", "B", "Mo", "Mo", "Mo", "Mo", "Mo", "Mo", "Mo", "Mo", "Mo", "Mo", "Mo", "Mo", "B", "B", "B", "B", "B", "B", "B", "B", "B", "B", "B", "B", "Mo", "Mo", "Mo", "Mo", "Mo", "Mo", "Mo", "Mo", "Mo", "Mo", "Mo", "Mo", "B", "B", "B", "B", "B", "B", "B", "B", "B", "B", "B", "B", "Mo", "Mo", "Mo", "Mo", "Mo", "Mo", "Mo", "Mo", "Mo", "Mo", "Mo", "Mo", "B", "B", "B", "B", "B", "B", "Y", "Y", "Y", "Y", "Y", "Y", "Y", "Y", "Y", "Y", "Y", "Y", "Y", "Y", "Y", "Y", "Y", "Y", "Y", "Y", "Y", "Y", "Y", "Y", "Y", "Y", "Y", "Y", "Y", "Y", "Y", "Y", "Y", "Y", "Y", "Y", "Y", "Y", "Y", "Y"], "positions_angstrom": [[-5.514, 6.449, 5.5], [-5.514, 15.196, 5.5], [-1.114, 6.449, 5.5], [-4.388, 10.822, 5.5], [0.013, 2.076, 5.5], [0.013, 10.822, 5.5], [-2.19, 11.414, 5.799], [-6.59, 11.414, 5.799], [-2.19, 2.667, 5.799], [-3.31, 15.786, 5.798], [1.09, 7.04, 5.798], [-3.31, 7.04, 5.798], [-1.107, 8.787, 6.126], [-5.507, 8.787, 6.126], [3.294, 8.787, 6.126], [-4.393, 13.161, 6.125], [0.007, 4.414, 6.125], [-4.393, 4.414, 6.125], [-2.172, 13.824, 5.868], [2.228, 5.077, 5.868], [-2.172, 5.077, 5.868], [-3.328, 9.451, 5.869], [-7.728, 9.451, 5.869], [1.072, 9.451, 5.869], [-3.306, 14.566, 7.602], [1.094, 5.819, 7.602], [-3.306, 5.819, 7.602], [-2.195, 10.192, 7.602], [-6.595, 10.192, 7.602], [2.205, 10.192, 7.602], [-4.374, 10.866, 7.812], [0.027, 2.12, 7.812], [0.027, 10.866, 7.812], [-5.528, 6.493, 7.812], [-5.528, 15.239, 7.812], [-1.127, 6.493, 7.812], [-7.7, 8.232, 8.207], [1.1, 8.232, 8.207], [-3.3, 8.232, 8.207], [-2.2, 12.606, 8.207], [-6.6, 12.606, 8.207], [-2.2, 3.859, 8.207], [-4.4, 13.287, 8.384], [-0.0, 4.54, 8.384], [-4.4, 4.54, 8.384], [-1.1, 8.913, 8.384], [-5.5, 8.913, 8.384], [3.3, 8.913, 8.384], [-1.103, 14.015, 9.756], [-5.513, 13.997, 9.747], [-1.094, 5.268, 9.782], [-4.401, 9.631, 9.778], [0.008, 0.887, 9.765], [0.006, 9.629, 9.746], [-2.195, 10.316, 9.925], [-6.592, 10.32, 9.938], [2.216, 10.329, 9.911], [-3.308, 14.699, 9.925], [1.092, 5.955, 9.93], [-3.307, 5.966, 9.935], [-5.521, 7.688, 10.355], [3.281, 7.685, 10.358], [-1.11, 7.669, 10.349], [-4.386, 12.031, 10.345], [0.033, 3.312, 10.304], [0.013, 12.057, 10.302], [-2.205, 12.752, 10.536], [-6.581, 12.703, 10.472], [-2.205, 4.006, 10.523], [-7.716, 8.38, 10.555], [1.106, 8.371, 10.531], [-3.304, 8.368, 10.552], [-3.318, 13.472, 11.995], [1.047, 4.818, 12.606], [-3.323, 4.706, 12.035], [-2.2, 9.085, 12.003], [-6.618, 9.124, 12.146], [2.209, 9.083, 11.999], [-4.401, 9.779, 12.071], [-0.016, 1.085, 12.049], [0.011, 9.798, 11.99], [-1.077, 14.175, 12.028], [-5.528, 14.142, 11.954], [-1.114, 5.399, 12.059], [-3.333, 15.83, 12.365], [1.076, 7.138, 12.404], [-3.309, 7.112, 12.434], [-2.198, 11.518, 12.358], [-6.622, 11.565, 12.409], [-2.193, 2.751, 12.344], [-4.362, 12.179, 12.684], [0.002, 3.423, 12.516], [0.004, 12.102, 12.543], [-5.581, 7.775, 12.661], [3.266, 7.758, 12.744], [-1.144, 7.788, 12.655], [1.892, 9.271, 14.615], [0.923, 13.015, 14.709], [-2.74, 13.57, 14.589], [3.537, 15.309, 14.998], [-0.251, 16.179, 15.114], [-3.381, 17.446, 14.759], [2.516, 18.431, 14.608], [-0.658, 19.758, 14.997], [4.386, 11.908, 14.98], [-1.682, 23.317, 14.796], [3.745, 9.796, 17.848], [2.847, 13.34, 17.897], [-0.631, 14.178, 17.888], [5.539, 15.965, 17.841], [1.976, 16.847, 17.865], [-1.539, 17.771, 17.924], [0.27, 10.673, 17.772], [1.16, 20.34, 17.838], [-2.39, 21.254, 17.854], [-4.093, 15.095, 17.754], [1.744, 9.234, 20.72], [0.864, 12.733, 20.72], [-2.656, 13.607, 20.72], [3.504, 15.357, 20.72], [-0.016, 16.231, 20.72], [-3.536, 17.106, 20.72], [2.624, 18.855, 20.72], [-0.896, 19.73, 20.72], [4.384, 11.858, 20.72], [-1.776, 23.229, 20.72], [3.798, 9.817, 23.563], [2.918, 13.316, 23.563], [-0.603, 14.19, 23.563], [5.558, 15.94, 23.563], [2.038, 16.814, 23.563], [-1.483, 17.689, 23.563], [0.277, 10.692, 23.563], [1.157, 20.313, 23.563], [-2.363, 21.188, 23.563], [-4.123, 15.065, 23.563]]}, "structure_relaxed_by_DFT": {"cell_angstrom": [[4.4, 8.747, 0.0], [-8.8, 8.747, 0.0], [0.0, 0.0, 29.063]], "elements": ["B", "B", "B", "B", "B", "B", "Mo", "Mo", "Mo", "Mo", "Mo", "Mo", "Mo", "Mo", "Mo", "Mo", "Mo", "Mo", "B", "B", "B", "B", "B", "B", "B", "B", "B", "B", "B", "B", "Mo", "Mo", "Mo", "Mo", "Mo", "Mo", "Mo", "Mo", "Mo", "Mo", "Mo", "Mo", "B", "B", "B", "B", "B", "B", "B", "B", "B", "B", "B", "B", "Mo", "Mo", "Mo", "Mo", "Mo", "Mo", "Mo", "Mo", "Mo", "Mo", "Mo", "Mo", "B", "B", "B", "B", "B", "B", "B", "B", "B", "B", "B", "B", "Mo", "Mo", "Mo", "Mo", "Mo", "Mo", "Mo", "Mo", "Mo", "Mo", "Mo", "Mo", "B", "B", "B", "B", "B", "B", "Y", "Y", "Y", "Y", "Y", "Y", "Y", "Y", "Y", "Y", "Y", "Y", "Y", "Y", "Y", "Y", "Y", "Y", "Y", "Y", "Y", "Y", "Y", "Y", "Y", "Y", "Y", "Y", "Y", "Y", "Y", "Y", "Y", "Y", "Y", "Y", "Y", "Y", "Y", "Y"], "positions_angstrom": [[-5.514, 6.449, 5.5], [-5.514, 15.196, 5.5], [-1.114, 6.449, 5.5], [-4.388, 10.822, 5.5], [0.013, 2.076, 5.5], [0.013, 10.822, 5.5], [-2.19, 11.414, 5.799], [-6.59, 11.414, 5.799], [-2.19, 2.667, 5.799], [-3.31, 15.786, 5.798], [1.09, 7.04, 5.798], [-3.31, 7.04, 5.798], [-1.107, 8.787, 6.126], [-5.507, 8.787, 6.126], [3.294, 8.787, 6.126], [-4.393, 13.161, 6.125], [0.007, 4.414, 6.125], [-4.393, 4.414, 6.125], [-2.172, 13.824, 5.868], [2.228, 5.077, 5.868], [-2.172, 5.077, 5.868], [-3.328, 9.451, 5.869], [-7.728, 9.451, 5.869], [1.072, 9.451, 5.869], [-3.306, 14.566, 7.602], [1.094, 5.819, 7.602], [-3.306, 5.819, 7.602], [-2.195, 10.192, 7.602], [-6.595, 10.192, 7.602], [2.205, 10.192, 7.602], [-4.374, 10.866, 7.812], [0.027, 2.12, 7.812], [0.027, 10.866, 7.812], [-5.528, 6.493, 7.812], [-5.528, 15.239, 7.812], [-1.127, 6.493, 7.812], [-7.7, 8.232, 8.207], [1.1, 8.232, 8.207], [-3.3, 8.232, 8.207], [-2.2, 12.606, 8.207], [-6.6, 12.606, 8.207], [-2.2, 3.859, 8.207], [-4.4, 13.287, 8.384], [0.0, 4.54, 8.384], [-4.4, 4.54, 8.384], [-1.1, 8.913, 8.384], [-5.5, 8.913, 8.384], [3.3, 8.913, 8.384], [-1.101, 14.017, 9.748], [-5.515, 14.006, 9.742], [-1.089, 5.27, 9.782], [-4.407, 9.633, 9.772], [0.004, 0.883, 9.758], [0.001, 9.63, 9.748], [-2.202, 10.318, 9.904], [-6.598, 10.32, 9.895], [2.208, 10.324, 9.888], [-3.301, 14.702, 9.897], [1.09, 5.955, 9.89], [-3.306, 5.953, 9.906], [-5.521, 7.679, 10.336], [3.291, 7.675, 10.368], [-1.111, 7.674, 10.336], [-4.393, 12.035, 10.325], [0.03, 3.301, 10.275], [0.016, 12.062, 10.29], [-2.21, 12.744, 10.524], [-6.599, 12.707, 10.47], [-2.214, 4.001, 10.51], [-7.701, 8.385, 10.563], [1.113, 8.352, 10.522], [-3.3, 8.364, 10.539], [-3.305, 13.438, 11.961], [1.054, 4.788, 12.555], [-3.307, 4.671, 12.006], [-2.216, 9.056, 11.968], [-6.646, 9.086, 12.064], [2.189, 9.052, 11.973], [-4.434, 9.761, 12.047], [-0.041, 1.081, 12.023], [-0.007, 9.776, 11.968], [-1.058, 14.158, 12.004], [-5.518, 14.125, 11.94], [-1.095, 5.374, 12.045], [-3.335, 15.797, 12.346], [1.069, 7.113, 12.386], [-3.313, 7.088, 12.4], [-2.198, 11.492, 12.331], [-6.624, 11.544, 12.383], [-2.187, 2.72, 12.305], [-4.369, 12.144, 12.663], [-0.006, 3.381, 12.482], [-0.008, 12.072, 12.533], [-5.576, 7.752, 12.635], [3.266, 7.755, 12.77], [-1.14, 7.771, 12.641], [1.911, 9.309, 14.605], [0.89, 12.974, 14.687], [-2.726, 13.557, 14.566], [3.508, 15.336, 14.974], [-0.264, 16.159, 15.024], [-3.391, 17.442, 14.688], [2.517, 18.439, 14.556], [-0.702, 19.761, 14.968], [4.377, 11.952, 14.935], [-1.706, 23.339, 14.748], [3.763, 9.83, 17.782], [2.853, 13.342, 17.807], [-0.635, 14.196, 17.819], [5.556, 15.996, 17.783], [1.973, 16.869, 17.793], [-1.532, 17.786, 17.829], [0.261, 10.692, 17.722], [1.189, 20.364, 17.795], [-2.369, 21.289, 17.787], [-4.083, 15.121, 17.699], [1.761, 9.246, 20.625], [0.881, 12.745, 20.625], [-2.639, 13.619, 20.625], [3.521, 15.369, 20.625], [0.001, 16.243, 20.625], [-3.519, 17.118, 20.625], [2.641, 18.867, 20.625], [-0.879, 19.742, 20.625], [4.401, 11.87, 20.625], [-1.759, 23.241, 20.625], [3.814, 9.829, 23.467], [2.934, 13.328, 23.467], [-0.586, 14.202, 23.467], [5.574, 15.952, 23.467], [2.054, 16.826, 23.467], [-1.466, 17.701, 23.467], [0.294, 10.704, 23.467], [1.174, 20.325, 23.467], [-2.346, 21.2, 23.467], [-4.106, 15.077, 23.467]]}, "work_of_adhesion_is_capped": "The calculated work to part is larger than the metal's own work of cohesion, so the work of adhesion is the latter. The work to part is the interface's, and a margin of under about 0.1 J/m² doesn't settle which would break first.", "run_times": ["search of a film's placings with PET-MAD (136 atoms): 112 s on 16 vCPUs (AMD EPYC).", "r²SCAN+rVV10 relaxation of a slab, 5 runs (40 to 136 atoms): 22 to 230 s each on 16 vCPUs (AMD EPYC)."]}